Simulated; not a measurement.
{"formula": "FeSO4", "space_group": "Pnma", "property": "relaxed structure and ground state", "method": {"name": "r²SCAN+rVV10", "program": "dft", "in_general": "The crystal is relaxed with density functional theory in a plane-wave PAW code, using r²SCAN+rVV10, with spin. That is r²SCAN, a meta-GGA functional, with the nonlocal rVV10 term for dispersion forces. DFT starts from a learned potential's guess (PET-MAD or PET-OMat) where that lies near the starting structure, and from the starting structure too where the guess goes far. A few collinear magnetic orders are tried wherever a moment survives, and the relaxation keeps the starting symmetry unless such an order lowers it. All this is at 0 K, for perfectly ordered crystals, without zero-point energy, spin–orbit coupling or a Hubbard U."}, "structure": {"cell": {"a": 8.704, "b": 6.721, "c": 4.762}, "sites": [["Fe", "4a", 0, 0, 0], ["S", "4c", 0.1783, 0.25, 0.4778], ["O", "4c", 0.1227, 0.25, 0.7726], ["O", "4c", 0.3504, 0.25, 0.4667], ["O", "8d", 0.1254, 0.0677, 0.3381]], "relaxed_in": "r²SCAN+rVV10", "starting_structure": "a measured one from the Crystallography Open Database", "before_relaxation": {"space_group": "Pnma", "cell": {"a": 8.704, "b": 6.801, "c": 4.787}, "sites": [["Fe", "4a", 0, 0, 0], ["S", "4c", 0.1782, 0.25, 0.4766], ["O", "4c", 0.1222, 0.25, 0.7681], ["O", "4c", 0.3496, 0.25, 0.4686], ["O", "8d", 0.1259, 0.0708, 0.3377]]}}, "values": {"volume_Å3_per_atom": 11.61, "density_g_per_cm3": 3.62, "formation_energy_eV_per_atom": -1.511, "cohesive_energy_eV_per_atom": 4.74, "band_gap_eV": 1.08, "least_direct_gap_eV": 1.08, "magnetic_order": "antiferromagnetic", "net_spin_moment_μB_per_formula_unit": 0.0, "largest_atomic_spin_moment_μB": 3.38}, "measured": ["Measured at an unlisted temperature: a = 8.704 Å, b = 6.801 Å and c = 4.787 Å (Weil, Acta Crystallographica E, 2007; COD 2216658). The relaxed volume is 1.7% smaller. In the measured cell, the relaxed fractional coordinates put every atom within 0.03 Å of its measured place."], "notes_on_the_results": {"notes": ["Relaxed FeSO₄: space group Pnma, 24 atoms in the primitive cell, 11.61 Å³ per atom, 3.62 g/cm³", "Neighbours: Fe has 6 O (2 at 2.00, 2 at 2.13 and 2 at 2.27 Å) [FeO₆ octahedron, uneven bonds, angles 75 to 105°]. S has 4 O (2 at 1.47, 1 at 1.48 and 1 at 1.50 Å). O1 has 1 S at 1.48 Å and 2 Fe at 2.27 Å. O2 has 1 S at 1.50 Å and 2 Fe at 2.13 Å. O3 has 1 S at 1.47 Å and 1 Fe at 2.00 Å (S–O–Fe 137°). The shortest Fe–Fe distance is 3.36 Å.", "Formation energy: −1.511 eV per atom, from ferromagnetic bcc Fe (space group Im-3m), orthorhombic S₈ (space group Fddd) and O₂ molecules.", "Cohesive energy: 4.74 eV per atom, from free atoms. The elements' own are Fe 4.92, S 3.08, O 2.85. The calculated values leave out spin–orbit coupling, which lowers the cohesive energy of this crystal by 0.01 eV per atom, to 4.73. That estimate has only the changes in the elements' own cohesive energies.", "Magnetism: antiferromagnetic, with no net moment. Spins are parallel out to 3.36 Å, and opposed in all of the Fe–Fe pairs at 4.76 Å and in half at 4.96 Å. The spins form (001) layers 2.4 Å apart, two up and two down. The moments within atomic spheres, whose radii are about 0.4 of each atom's shortest bond and so grow with it, are Fe ±3.38, O1 ±0.03, O2 ±0.05, O3 ±0.03 μB.", "This is the lowest state found from 16 collinear starts. On the structure relaxed from parallel spins, rougher runs with fewer k-points give the states these energies in meV per Fe, by the share of Fe–Fe pairs that are opposed: this order (none at 3.36 Å, all at 4.76 Å and half at 4.96 Å), −8.2; none at 3.36 Å, none at 4.76 Å and all at 4.96 Å, −6.9; half at 3.36 Å, all at 4.76 Å and half at 4.96 Å, −5.5; all at 3.36 Å, none at 4.76 Å and none at 4.96 Å, −5.2; parallel, 0. With the full k-points, and relaxed only where that promised a gain, this state lies 8.1 meV per Fe below parallel spins. Relaxing this order promised next to no gain, so its structure is the one to which the parallel start relaxed. The list leaves out further states, from −3.5 up.", "Band gap (r²SCAN+rVV10): 1.08 eV, direct. That is in the zone of the magnetic cell, which is twice as large as the crystal's primitive cell and folds its bands."]}, "run_times": {"this_calculation": ["r²SCAN+rVV10 single point, 8 runs (24 atoms): from 8 s (24 k-points, light settings) to 22 s (32 k-points, spin-polarised, light settings) on 4 vCPUs (AMD EPYC), summing to 2.2 min.", "r²SCAN+rVV10 single point, 14 runs (spin-polarised): from 8 s (48 atoms, 12 k-points, light settings) to 40 s (48 atoms, 16 k-points, light settings) on 16 vCPUs, summing to 4.3 min.", "r²SCAN+rVV10 relaxation (24 atoms, 36 k-points, spin-polarised, 7 steps): 21 s on 16 vCPUs (AMD EPYC).", "r²SCAN+rVV10 single point with band energies, 2 runs (48 atoms, 72 k-points, spin-polarised): 47 s (bands at 4 k-points) and 70 s (bands at 39 k-points) on 16 vCPUs.", "Together these used 1.9 vCPU-hours."]}}